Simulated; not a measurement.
{"material": "amorphous SiO₂/largely crystalline HfO₂ with an oxide layer of 75% Mo and 25% La", "family": "dipole layers between amorphous silica and largely crystalline hafnia", "design": {"dopant": "Mo", "codopant": "La", "share": 25}, "added_cations_1e14_per_cm2": {"La": 1.81, "Mo": 5.44}, "method": "Learned potentials made this structure. NEP89 quenched the two films, and PET-MAD relaxed them, and then, with every mass set to 25 u, melted the middle of the stack at 5000 K, held it at 3200 K for 4.5 ps, cooled it to 1400 K in 9 ps and then to 100 K, and relaxed it. r²SCAN at 500 eV (PAW, Γ point, dipole correction) then relaxed it for up to 12 steps, towards 0.12 eV/Å. Atoms tagged 0 stayed where the potentials put them, and those tagged 2 moved as one body. The undoped stacks' and crystalline oxides' values were calculated beforehand in the DFT code, with the same PAW files. A threshold shift is the vacuum step of a blank, which is the same stack with a layer of HfO₂, less this stack's.", "check_against_measurements": "This method missed its check: for six elements, differences between mean shifts were 0.32 V off, where 0.25 was allowed and predicting no change gives 0.44. That supports a large change's direction, and not its size. The other quantities are unchecked. No measured shift was compared for Mo.", "limits": "There is no silicon channel, gate metal or fixed charge, and the layer was put at the interface by hand. The potentials have no explicit long-range electrostatics. PET-MAD's energies favour large dipoles more than r²SCAN's do, so it probably exaggerates differences between layers. The slab's free faces can set its gap. The melt's height is fixed by an assumed volume for each oxide, which the added thickness mostly repeats.", "note": "This is one small glass. Its step scatters from glass to glass by 0.6 to 1.2 V, depending on the layer, so only the mean of many is a prediction. A state's shares are as the DFT code divides it among the atoms, and another division would give other shares.", "zero_of_the_shifts": "The blank only adds HfO₂ to HfO₂, which should shift nothing, yet its vacuum step lies 0.26 ± 0.05 V from that of the stack with no layer, for an unknown cause. So the zero of these shifts is unsure by about that much, and those from the blank were mostly more negative than the measured ones.", "threshold_shift_of_all_cells_V": {"mean": -0.326, "standard_error": 0.084, "cells": 125, "mean_from_the_stack_with_no_layer": -0.053}, "r2SCAN": {"vacuum_step_hafnia_less_silica_eV": -0.771, "slab_gap_eV": 1.645, "highest_filled_state_shares": {"Si": 0.0, "O": 0.94, "Hf": 0.02, "La": 0.03, "Mo": 0.01}, "lowest_empty_state_shares": {"Si": 0.01, "O": 0.37, "Hf": 0.02, "La": 0.0, "Mo": 0.6}, "threshold_shift_V": -0.856, "largest_force_left_eV_per_angstrom": 0.044, "dopants": {"La": {"effective_coordination_number": 6.18, "oxygen_bond_angstrom": 2.454, "share_of_its_oxygens_on_Si": 0.07, "share_of_its_oxygens_on_Hf": 0.53}, "Mo": {"effective_coordination_number": 4.18, "oxygen_bond_angstrom": 1.801, "share_of_its_oxygens_on_Si": 0.31, "share_of_its_oxygens_on_Hf": 0.23}}, "Si_O_Si_bridges": 44, "oxygens_on_one_Si": 8, "O_O_bonds": 0}, "structure_from_the_learned_potentials": {"cell_angstrom": [10.5, 10.5, 31.0], "elements": "Si Si O O Si O O Si O Si Si Si O O O O Si Si O O O O Si O O O O O Si O Si O O O O O Si O Si O Si O O O O O O O O O Si O Si Si Si Si O Si O O O O O Si Si O O O O O O Si O O O O O O Hf O O O O O Hf O O Hf O Hf O O Hf O O O Hf Hf O Hf Hf O O Hf O O O O Hf Hf O Hf Hf Hf O O O O Hf O O O O O O O Hf O Hf Hf O O Hf O O O O Hf Hf Hf O Hf O O O O O O O O O O La Mo O La O O O Mo Mo O Mo O O O O O Mo O O O Mo", "tags": "10011110111001011101001010100101101010011100011111101000111000010011101011221221211222222111112112122221121222212121111222111111212221212121112211111111111111111111111111111", "positions_angstrom": [[6.871, 5.73, 13.499], [10.06, 7.42, 6.576], [2.42, 7.739, 7.715], [3.434, 8.047, 10.019], [0.177, 10.052, 14.286], [0.723, 3.488, 9.782], [6.105, 5.79, 10.178], [6.4, 3.985, 7.123], [5.146, 10.057, 10.341], [6.485, 2.097, 11.808], [6.928, 3.097, 14.708], [7.18, 6.887, 6.27], [9.618, 8.591, 7.628], [4.902, 1.596, 11.911], [2.889, 2.609, 8.639], [0.656, 9.69, 10.363], [0.642, 3.789, 11.353], [7.228, 4.634, 9.879], [6.654, 5.325, 6.18], [0.106, 5.249, 11.771], [2.307, 5.9, 5.919], [6.117, 7.909, 5.539], [4.917, 5.435, 11.253], [0.992, 3.598, 7.113], [4.056, 4.361, 10.342], [8.722, 7.001, 5.71], [9.74, 7.589, 11.039], [6.251, 1.048, 8.687], [8.091, 9.01, 7.993], [4.065, 6.642, 11.929], [3.432, 8.661, 8.565], [2.648, 0.804, 10.772], [5.376, 3.114, 15.229], [0.709, 1.144, 8.56], [6.816, 3.326, 10.783], [4.889, 4.062, 7.692], [9.268, 6.104, 11.45], [2.571, 5.163, 8.393], [4.986, 8.916, 6.164], [1.703, 7.85, 11.988], [1.662, 0.201, 9.58], [2.086, 7.731, 18.167], [0.806, 8.001, 5.672], [0.138, 6.085, 7.337], [6.625, 2.439, 6.542], [7.03, 2.313, 13.309], [7.278, 0.842, 11.162], [8.17, 6.175, 12.627], [10.3, 2.605, 12.139], [8.652, 5.271, 10.226], [3.268, 8.006, 11.614], [2.778, 10.134, 8.558], [0.347, 8.632, 11.566], [1.266, 2.675, 8.448], [3.678, 4.028, 8.759], [6.469, 0.862, 7.062], [7.709, 2.368, 15.936], [4.089, 0.27, 11.368], [9.742, 3.544, 17.448], [7.447, 4.266, 8.322], [7.717, 10.283, 7.006], [4.834, 8.659, 7.771], [3.55, 8.438, 5.478], [6.622, 0.06, 9.916], [1.484, 5.181, 7.167], [7.299, 7.582, 7.756], [4.269, 0.546, 14.554], [7.705, 9.444, 9.496], [4.536, 8.373, 15.815], [5.354, 0.035, 6.137], [3.735, 9.436, 12.273], [2.321, 7.546, 6.1], [10.322, 0.777, 21.652], [2.484, 2.723, 14.93], [3.659, 4.299, 25.471], [6.104, 7.793, 25.519], [7.816, 0.85, 21.874], [6.424, 6.041, 23.707], [7.541, 0.793, 23.987], [5.079, 4.301, 21.626], [3.703, 6.038, 23.51], [3.955, 1.309, 17.133], [5.239, 9.788, 19.74], [8.958, 9.541, 23.51], [7.542, 4.292, 23.993], [8.912, 7.794, 25.468], [3.658, 0.794, 25.462], [2.293, 7.79, 23.988], [6.1, 0.789, 25.512], [1.382, 4.178, 20.171], [5.107, 0.792, 21.77], [2.647, 5.977, 19.885], [9.198, 9.468, 21.394], [7.927, 6.163, 19.7], [8.906, 0.795, 25.463], [0.144, 9.496, 19.936], [1.338, 7.813, 20.172], [10.206, 6.041, 25.096], [2.575, 7.803, 21.818], [2.293, 4.292, 23.993], [4.958, 9.539, 25.09], [6.423, 2.543, 23.704], [1.178, 9.542, 23.709], [6.495, 4.345, 20.098], [2.535, 0.753, 21.865], [6.103, 4.288, 25.522], [2.574, 4.278, 21.853], [8.952, 2.546, 23.51], [4.955, 6.04, 25.098], [2.29, 0.793, 23.991], [3.702, 2.549, 23.512], [9.199, 6.078, 21.333], [7.544, 7.791, 23.992], [4.0, 2.544, 21.417], [1.174, 6.041, 23.701], [0.157, 2.495, 19.846], [5.084, 7.856, 21.427], [7.805, 7.744, 21.802], [9.263, 2.521, 21.367], [8.91, 4.299, 25.468], [3.706, 9.539, 23.506], [1.173, 2.542, 23.701], [1.752, 4.308, 18.159], [7.161, 3.924, 18.074], [5.404, 5.988, 19.817], [8.859, 0.776, 17.662], [1.27, 0.78, 20.19], [8.043, 2.216, 19.651], [10.205, 9.541, 25.098], [4.002, 6.046, 21.372], [0.854, 7.789, 25.518], [0.849, 0.793, 25.52], [4.955, 2.542, 25.097], [7.79, 4.248, 21.681], [0.853, 4.289, 25.518], [10.312, 4.314, 21.549], [3.662, 7.792, 25.461], [3.952, 9.591, 21.42], [10.204, 2.542, 25.095], [6.498, 7.841, 19.92], [10.348, 7.727, 21.648], [6.539, 0.763, 20.321], [6.429, 9.54, 23.699], [8.952, 6.043, 23.51], [9.628, 8.564, 17.525], [10.41, 3.342, 14.71], [5.736, 4.938, 12.593], [7.432, 4.604, 14.541], [5.511, 2.516, 19.911], [1.139, 0.766, 13.718], [6.256, 6.988, 14.255], [9.522, 0.259, 15.202], [9.265, 6.059, 17.55], [0.976, 2.596, 13.664], [7.772, 9.557, 19.944], [3.809, 9.363, 17.721], [0.111, 6.102, 19.677], [3.735, 5.743, 16.751], [1.952, 3.633, 12.393], [2.239, 5.933, 17.531], [4.005, 1.915, 15.494], [0.874, 9.3, 15.55], [8.343, 2.612, 17.674], [7.197, 9.253, 15.757], [2.639, 9.613, 19.884], [7.396, 6.512, 16.569], [10.253, 9.279, 12.943], [5.902, 8.086, 17.971], [6.263, 7.865, 16.001], [2.638, 2.453, 19.969], [0.928, 6.103, 16.367], [1.026, 0.305, 17.822], [10.164, 10.1, 16.941]]}, "structure_after_r2SCAN": {"cell_angstrom": [10.5, 10.5, 31.0], "elements": "Si Si O O Si O O Si O Si Si Si O O O O Si Si O O O O Si O O O O O Si O Si O O O O O Si O Si O Si O O O O O O O O O Si O Si Si Si Si O Si O O O O O Si Si O O O O O O Si O O O O O O Hf O O O O O Hf O O Hf O Hf O O Hf O O O Hf Hf O Hf Hf O O Hf O O O O Hf Hf O Hf Hf Hf O O O O Hf O O O O O O O Hf O Hf Hf O O Hf O O O O Hf Hf Hf O Hf O O O O O O O O O O La Mo O La O O O Mo Mo O Mo O O O O O Mo O O O Mo", "tags": "10011110111001011101001010100101101010011100011111101000111000010011101011221221211222222111112112122221121222212121111222111111212221212121112211111111111111111111111111111", "positions_angstrom": [[6.838, 5.685, 13.524], [10.06, 7.42, 6.576], [2.42, 7.739, 7.715], [3.486, 8.005, 9.992], [0.22, 9.935, 14.293], [0.729, 3.485, 9.782], [6.105, 5.78, 10.178], [6.4, 3.985, 7.123], [5.127, 10.043, 10.322], [6.44, 2.084, 11.767], [6.767, 3.032, 14.69], [7.18, 6.887, 6.27], [9.618, 8.591, 7.628], [4.866, 1.586, 11.851], [2.889, 2.609, 8.639], [0.641, 9.638, 10.322], [0.635, 3.797, 11.353], [7.219, 4.618, 9.88], [6.654, 5.325, 6.18], [0.137, 5.278, 11.751], [2.307, 5.9, 5.919], [6.117, 7.909, 5.539], [4.923, 5.41, 11.253], [0.992, 3.598, 7.113], [4.053, 4.35, 10.337], [8.722, 7.001, 5.71], [9.675, 7.568, 11.05], [6.251, 1.048, 8.687], [8.091, 9.01, 7.993], [4.083, 6.616, 11.929], [3.432, 8.661, 8.565], [2.609, 0.776, 10.771], [5.205, 3.063, 15.168], [0.709, 1.144, 8.56], [6.773, 3.299, 10.736], [4.889, 4.062, 7.692], [9.255, 6.07, 11.483], [2.571, 5.163, 8.393], [4.986, 8.916, 6.164], [1.706, 7.756, 11.876], [1.64, 0.18, 9.572], [1.634, 7.425, 17.96], [0.806, 8.001, 5.672], [0.138, 6.085, 7.337], [6.625, 2.439, 6.542], [6.957, 2.329, 13.266], [7.26, 0.828, 11.158], [8.194, 6.065, 12.698], [10.168, 2.696, 12.114], [8.64, 5.231, 10.262], [3.275, 7.962, 11.582], [2.778, 10.134, 8.558], [0.353, 8.563, 11.52], [1.266, 2.675, 8.448], [3.678, 4.028, 8.759], [6.469, 0.862, 7.062], [7.492, 2.135, 15.838], [4.058, 0.247, 11.349], [9.451, 3.308, 17.38], [7.447, 4.266, 8.322], [7.717, 10.283, 7.006], [4.834, 8.659, 7.771], [3.55, 8.438, 5.478], [6.605, 0.047, 9.914], [1.484, 5.181, 7.167], [7.299, 7.582, 7.756], [3.885, 0.694, 14.303], [7.696, 9.44, 9.491], [4.18, 8.324, 15.526], [5.354, 0.035, 6.137], [3.708, 9.4, 12.236], [2.321, 7.546, 6.1], [9.88, 0.45, 21.459], [2.227, 2.87, 14.946], [3.218, 3.983, 25.27], [5.663, 7.478, 25.317], [7.373, 0.525, 21.661], [5.983, 5.726, 23.505], [7.1, 0.478, 23.785], [4.643, 4.021, 21.434], [3.262, 5.722, 23.309], [3.675, 1.177, 16.944], [4.731, 9.552, 19.535], [8.517, 9.225, 23.308], [7.1, 3.977, 23.791], [8.471, 7.478, 25.266], [3.217, 0.478, 25.26], [1.852, 7.475, 23.787], [5.658, 0.473, 25.31], [0.946, 3.87, 19.96], [4.675, 0.505, 21.59], [2.162, 5.704, 19.709], [8.716, 9.159, 21.176], [7.433, 5.887, 19.531], [8.465, 0.48, 25.262], [-0.363, 9.189, 19.681], [0.886, 7.506, 19.979], [9.765, 5.725, 24.894], [2.13, 7.488, 21.63], [1.852, 3.977, 23.791], [4.516, 9.223, 24.889], [5.982, 2.228, 23.503], [0.737, 9.226, 23.507], [6.039, 4.086, 19.912], [2.108, 0.442, 21.666], [5.662, 3.973, 25.321], [2.138, 3.973, 21.64], [8.51, 2.231, 23.309], [4.514, 5.724, 24.897], [1.848, 0.478, 23.789], [3.261, 2.234, 23.31], [8.746, 5.776, 21.136], [7.103, 7.475, 23.79], [3.571, 2.252, 21.222], [0.732, 5.725, 23.5], [-0.286, 2.184, 19.664], [4.636, 7.564, 21.208], [7.359, 7.446, 21.609], [8.835, 2.204, 21.195], [8.469, 3.983, 25.267], [3.264, 9.223, 23.304], [0.731, 2.226, 23.5], [1.457, 4.001, 17.963], [6.887, 3.699, 17.92], [4.905, 5.685, 19.591], [8.653, 0.504, 17.564], [0.832, 0.464, 20.011], [7.631, 1.87, 19.458], [9.764, 9.225, 24.896], [3.534, 5.755, 21.176], [0.413, 7.473, 25.317], [0.408, 0.478, 25.318], [4.514, 2.226, 24.896], [7.351, 3.933, 21.47], [0.412, 3.974, 25.317], [9.874, 4.014, 21.345], [3.221, 7.476, 25.259], [3.502, 9.299, 21.22], [9.762, 2.226, 24.894], [5.988, 7.544, 19.684], [9.901, 7.425, 21.43], [6.064, 0.462, 20.119], [5.988, 9.224, 23.497], [8.511, 5.728, 23.308], [9.446, 8.243, 17.181], [10.082, 3.19, 14.706], [5.738, 4.89, 12.583], [7.306, 4.551, 14.629], [5.089, 2.242, 19.71], [1.0, 0.776, 13.735], [6.207, 6.994, 14.172], [9.406, -0.079, 15.139], [8.799, 5.766, 17.362], [0.761, 2.58, 13.686], [7.278, 9.233, 19.725], [3.179, 9.183, 17.424], [-0.366, 5.78, 19.448], [3.259, 5.559, 16.44], [1.875, 3.55, 12.412], [1.802, 5.647, 17.303], [3.742, 1.959, 15.393], [0.995, 9.296, 15.553], [8.061, 2.361, 17.6], [6.794, 9.262, 15.872], [2.154, 9.258, 19.718], [6.933, 6.484, 16.599], [10.347, 9.185, 12.931], [5.242, 7.875, 17.788], [5.872, 7.842, 15.912], [2.2, 2.141, 19.786], [0.458, 5.766, 16.171], [0.836, 0.075, 17.78], [9.935, 9.867, 16.896]]}, "run_times": ["melt and quench of 2 cells with the learned potential PET-MAD, 64 runs (173 atoms): 2,351 to 5,609 s each on 4 vCPUs (AMD EPYC, Intel Xeon).", "r²SCAN relaxation, 127 runs (173 atoms): 161 to 933 s each on 16 vCPUs (AMD EPYC, Intel Xeon).", "HSE06 single point, 4 runs (173 atoms): 524 to 1,061 s each on 16 vCPUs (AMD EPYC, Intel Xeon)."]}